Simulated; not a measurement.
{"formula": "TiPdCuAl", "space_group": "F-43m", "property": "orbital make-up of the electronic states", "method": {"name": "r²SCAN, with Löwdin's projections of the states", "program": "our DFT code", "known_error": "In our tests on 61 crystals, our DFT code and VASP agreed within 0.05 eV on a centre and 1 point on a share nine times in ten, but another choice of orbitals often changes a share by 10 to 60% of itself, and typically moves a centre by 0.1 eV, or by 0.3 for an early metal's d and 0.7 for a metal's p."}, "notes": ["Our DFT code projects the states on free atoms' orbitals, made orthogonal by Löwdin's method, and our own script averages over energy, so counts and shares are approximate.", "A shell's centre is the mean energy of the middle 80% of its filled states, over all its element's atoms, and its marks are the means around their 10% and 90% points. Its count includes its share of the bonds, so a formally empty shell has one too.", "Energies are from the Fermi level, and states are counted down to −12 eV, or −17 for Ti 3d and Al 3p. A shell may have gaps between its marks, so its centre is a mean and needn't be a level. Weight in a distant band can pull a mark far out, and the centre too.", "Densities of states are of both spins, and are converged to about 5%, except beside narrow peaks and in dips. Those at the Fermi level are averaged over about 0.1 eV, so beside a steep edge they take in its tail.", "The rest of the states lies in shells that aren't named, such as most elements' outer s, or in no orbital, as between the atoms. Most metals' empty p shells aren't projected on, so their neighbours' counts and shares take in part of that weight."], "values": {"filled_shells": {"Ti 3d": {"electrons_per_atom": 2.9, "centre_eV": -2.09, "lower_mark_eV": -5.2, "upper_mark_eV": -0.2}, "Pd 4d": {"electrons_per_atom": 9.2, "centre_eV": -4.11, "lower_mark_eV": -5.4, "upper_mark_eV": -2.4}, "Cu 3d": {"electrons_per_atom": 9.7, "centre_eV": -3.42, "lower_mark_eV": -4.5, "upper_mark_eV": -2.4}, "Al 3p": {"electrons_per_atom": 2.7, "centre_eV": -3.27, "lower_mark_eV": -6.2, "upper_mark_eV": -0.6}}, "states_at_the_fermi_level_per_eV_per_atom": 0.45, "mean_states_per_eV_per_atom_in_ranges_from_the_fermi_level": {"−1.5 to 0 eV": 0.61, "−0.3 to 0 eV": 0.68, "0 to 0.3 eV": 0.28, "0 to 1.5 eV": 0.85}, "shares_at_the_fermi_level_percent": {"Ti 3d": 59, "Al 3p": 14, "Pd 4d": 10, "Cu 3d": 9, "the rest": 8}, "states_at_the_fermi_level_per_eV_per_atom_of_its_element": {"Ti 3d": 1.07, "Pd 4d": 0.18, "Cu 3d": 0.16, "Al 3p": 0.25}}, "structure": {"cell": {"a": 6.106}, "sites": [["Ti", "4a", 0, 0, 0], ["Pd", "4c", 0.25, 0.25, 0.25], ["Cu", "4d", 0.75, 0.75, 0.75], ["Al", "4b", 0.5, 0.5, 0.5]], "relaxed_in": "r²SCAN", "starting_structure": "a calculated one from the Alexandria database"}, "ground_state": {"method": "r²SCAN", "program": "our DFT code", "energy_above_hull_meV_per_atom": 0, "magnetic_order": "none"}, "notes_on_the_results": {"notes": ["Within 1.5 eV of the Fermi level the density of states, per eV and atom and averaged over about 0.1 eV, is highest (1.91) at +1.20 eV. Within 1.5 eV of the Fermi level it is lowest (0.22) at +0.25 eV."]}, "run_times": {"this_property": ["Our DFT code, r²SCAN single point with density of states (4 atoms, 10×10×10 k-mesh, 19×19×19 k-mesh for the density of states): 18 s on 4 vCPUs (AMD EPYC)."]}}